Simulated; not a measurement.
{"material": "Cu(111) on Sr-ended SrMoO₃(001) (cubic perovskite structure)", "family": "metal films on metallic oxides", "design": {"metal": "Cu(111)", "substrate": "SrMoO3(001):Sr"}, "interface": "Cu(111) on Sr-ended SrMoO₃(001) (cubic perovskite structure)", "metal_structure": "fcc", "model": "A clean film on a clean face, at 0 K. It is strained to a common cell with at least six of its atoms to a layer, and never to a smaller one or a multiple of that, even where the two lattices match, so it usually meets the face at many different sites. The work of adhesion is the work to part them, or twice the metal's surface energy if that is less. The contact angle follows from it by the Young–Dupré equation.", "method": "r²SCAN+rVV10 with PAW, in the DFT code. The learned potential PET-MAD searched for the face's reconstruction and the film's placing, and DFT relaxed the lowest that it found, with the ceramic's lower half held and the film's outer layers rigid. There is no dipole correction. Each material's crystal, the ceramic's surface energy and the metal's were calculated once beforehand, and aren't among this design's timed runs. The crystals are from the DFT code, and a surface energy whose method isn't given above is from the DFT code.", "check_against_measurements": {"summary": "No measurement of wetting was found for these crystals, so the values are unchecked. On insulating oxides and halides, the same method's changes were 0.73 J/m² off, against 0.84 for predicting none.", "properties": {}}, "known_limit": "There is no Hubbard U, and no spin unless the metal is a magnet, so the oxide's metal ions at the cut face may be poorly described.", "warnings": ["This face's ending names its highest atoms, or an ionic crystal's highest cation, which needn't make up its whole outer plane."], "work_of_adhesion_J_per_m2": 1.35, "work_to_part_J_per_m2": 1.35, "work_to_part_before_sides_relax_J_per_m2": 1.69, "work_to_part_by_PET_MAD_J_per_m2": 0.97, "given_back_as_sides_relax_J_per_m2": {"film": 0.01, "ceramic": 0.33}, "contact_angle_degrees": 106, "metal_surface_energy_J_per_m2": 1.85, "ceramic_surface_energy_mean_of_both_faces_J_per_m2": 1.56, "first_layer_above_highest_ceramic_atom_angstrom": 2.98, "first_layer_to_nearest_ceramic_atom": {"Cu–Sr": {"least_angstrom": 3.07, "mean_angstrom": 3.39, "film_atoms": 15, "film_atoms_near_the_least": 10, "near_means_within_angstrom": 0.35}, "Cu–O": {"least_angstrom": 3.01, "mean_angstrom": 3.5, "film_atoms": 15, "film_atoms_near_the_least": 5, "near_means_within_angstrom": 0.35}, "Cu–Mo": {"least_angstrom": 4.91, "mean_angstrom": 5.26, "film_atoms": 15, "film_atoms_near_the_least": 8, "near_means_within_angstrom": 0.35}}, "in_the_top_angstrom_of_a_cell_of_the_bare_face": "1 O and 1 Sr", "area_angstrom2": 78.4, "film_principal_strains": [-0.0051, -0.0426], "angle_as_laid_between_film_shortest_in_plane_bond_and_face_shortest_repeat_degrees": 12.5, "k_mesh": [3, 3, 1], "crystals": ["SrMoO₃ is indexed in Pm-3m, with a = 3.961 Å, as DFT relaxed it. It started from the Materials Project's entry mp-18747, which PET-MAD relaxed first."], "structure_relaxed_by_PET_MAD": {"cell_angstrom": [[3.961, 7.922, 0.0], [-7.922, 3.961, 0.0], [0.0, 0.0, 30.224]], "elements": ["Sr", "Sr", "Sr", "Sr", "Sr", "O", "O", "O", "O", "O", "Mo", "Mo", "Mo", "Mo", "Mo", "O", "O", "O", "O", "O", "O", "O", "O", "O", "O", "Sr", "Sr", "Sr", "Sr", "Sr", "O", "O", "O", "O", "O", "Mo", "Mo", "Mo", "Mo", "Mo", "O", "O", "O", "O", "O", "O", "O", "O", "O", "O", "Sr", "Sr", "Sr", "Sr", "Sr", "O", "O", "O", "O", "O", "Mo", "Mo", "Mo", "Mo", "Mo", "O", "O", "O", "O", "O", "O", "O", "O", "O", "O", "Cu", "Cu", "Cu", "Cu", "Cu", "Cu", "Cu", "Cu", "Cu", "Cu", "Cu", "Cu", "Cu", "Cu", "Cu", "Cu", "Cu", "Cu", "Cu", "Cu", "Cu", "Cu", "Cu", "Cu", "Cu", "Cu", "Cu", "Cu", "Cu", "Cu", "Cu", "Cu", "Cu", "Cu", "Cu", "Cu", "Cu", "Cu", "Cu", "Cu", "Cu", "Cu", "Cu", "Cu", "Cu", "Cu", "Cu", "Cu", "Cu", "Cu", "Cu", "Cu", "Cu", "Cu", "Cu", "Cu", "Cu", "Cu", "Cu", "Cu"], "positions_angstrom": [[-1.998, 1.967, 15.432], [-2.012, 5.9, 15.434], [-1.987, 9.849, 15.475], [-5.98, 5.924, 15.46], [1.94, 5.923, 15.475], [-3.947, 3.957, 15.298], [-3.958, 7.928, 15.308], [3.969, 7.954, 15.304], [0.01, 3.956, 15.3], [-0.0, 7.947, 15.309], [-3.967, 3.959, 13.409], [-3.964, 7.925, 13.416], [3.96, 7.92, 13.416], [0.002, 3.963, 13.405], [-0.002, 7.922, 13.412], [-1.98, 3.965, 13.373], [-1.981, 7.924, 13.378], [-5.942, 3.964, 13.373], [1.982, 3.966, 13.371], [1.98, 7.925, 13.381], [0.003, 9.902, 13.362], [-3.96, 5.942, 13.377], [-3.959, 9.904, 13.384], [0.002, 1.982, 13.36], [0.001, 5.943, 13.385], [-1.984, 1.976, 11.396], [-1.988, 5.94, 11.396], [-1.987, 9.899, 11.4], [-5.946, 5.938, 11.399], [1.978, 5.94, 11.396], [-3.962, 3.966, 11.408], [-3.96, 7.926, 11.412], [-0.003, -0.005, 11.411], [0.0, 3.969, 11.407], [0.0, 7.918, 11.41], [-3.961, 3.961, 9.437], [-3.961, 7.922, 9.437], [0.0, 0.0, 9.437], [-0.0, 3.961, 9.437], [-0.0, 7.922, 9.437], [-1.98, 3.961, 9.437], [-1.98, 7.922, 9.437], [-5.941, 3.961, 9.437], [1.98, 3.961, 9.437], [1.98, 7.922, 9.437], [-3.961, 1.98, 9.437], [-3.961, 5.941, 9.437], [-3.961, 9.902, 9.437], [-0.0, 1.98, 9.437], [0.0, 5.941, 9.437], [-1.98, 1.98, 7.331], [-1.98, 5.941, 7.331], [-1.98, 9.902, 7.331], [-5.941, 5.941, 7.331], [1.981, 5.941, 7.331], [-3.96, 3.96, 7.475], [-3.96, 7.921, 7.475], [-3.96, 11.882, 7.475], [0.001, 3.96, 7.475], [0.001, 7.921, 7.475], [-3.96, 3.961, 5.55], [-3.96, 7.922, 5.55], [-7.921, 3.961, 5.55], [0.0, 3.961, 5.55], [0.0, 7.922, 5.55], [-1.98, 3.96, 5.5], [-1.98, 7.921, 5.5], [-5.941, 3.96, 5.5], [-5.941, 7.921, 5.5], [1.981, 7.921, 5.5], [0.0, 9.902, 5.501], [-3.961, 5.941, 5.501], [-3.961, 9.902, 5.501], [0.0, 1.98, 5.501], [0.0, 5.941, 5.501], [-0.401, 5.496, 18.459], [-0.944, 3.112, 18.456], [2.485, 8.661, 18.49], [1.966, 6.286, 18.554], [-2.252, 7.083, 18.495], [-2.776, 4.702, 18.484], [-3.325, 2.327, 18.49], [0.115, 7.871, 18.39], [-4.105, 8.669, 18.413], [-4.628, 6.282, 18.485], [-5.177, 3.913, 18.456], [-1.732, 9.462, 18.556], [1.451, 3.908, 18.458], [-7.019, 5.501, 18.512], [-3.584, 11.039, 18.439], [0.564, 6.5, 20.584], [0.048, 4.122, 20.567], [-0.488, 1.75, 20.586], [2.955, 7.3, 20.596], [-1.27, 8.084, 20.585], [-1.804, 5.704, 20.582], [-2.331, 3.329, 20.58], [1.089, 8.867, 20.568], [-3.14, 9.664, 20.58], [-3.651, 7.294, 20.574], [-4.181, 4.915, 20.577], [-0.744, 10.47, 20.6], [-5.499, 8.869, 20.582], [-6.028, 6.498, 20.587], [-6.561, 4.117, 20.574], [1.557, 7.506, 22.668], [1.028, 5.129, 22.668], [0.5, 2.752, 22.668], [-0.028, 0.376, 22.668], [-0.292, 9.09, 22.668], [-0.82, 6.713, 22.668], [-1.348, 4.337, 22.668], [-1.876, 1.96, 22.668], [-2.14, 10.674, 22.668], [-2.668, 8.298, 22.668], [-3.197, 5.921, 22.668], [-3.725, 3.545, 22.668], [-4.517, 9.882, 22.668], [-5.045, 7.506, 22.668], [-5.573, 5.129, 22.668], [-0.38, 5.393, 24.724], [-0.908, 3.016, 24.724], [2.525, 8.562, 24.724], [1.997, 6.185, 24.724], [-2.228, 6.978, 24.724], [-2.756, 4.601, 24.724], [-3.285, 2.224, 24.724], [0.148, 7.77, 24.724], [-4.077, 8.562, 24.724], [-4.605, 6.185, 24.724], [-5.133, 3.809, 24.724], [-1.7, 9.354, 24.724], [1.469, 3.809, 24.724], [-6.982, 5.393, 24.724], [-3.549, 10.938, 24.724]]}, "structure_relaxed_by_DFT": {"cell_angstrom": [[3.961, 7.922, 0.0], [-7.922, 3.961, 0.0], [0.0, 0.0, 30.224]], "elements": ["Sr", "Sr", "Sr", "Sr", "Sr", "O", "O", "O", "O", "O", "Mo", "Mo", "Mo", "Mo", "Mo", "O", "O", "O", "O", "O", "O", "O", "O", "O", "O", "Sr", "Sr", "Sr", "Sr", "Sr", "O", "O", "O", "O", "O", "Mo", "Mo", "Mo", "Mo", "Mo", "O", "O", "O", "O", "O", "O", "O", "O", "O", "O", "Sr", "Sr", "Sr", "Sr", "Sr", "O", "O", "O", "O", "O", "Mo", "Mo", "Mo", "Mo", "Mo", "O", "O", "O", "O", "O", "O", "O", "O", "O", "O", "Cu", "Cu", "Cu", "Cu", "Cu", "Cu", "Cu", "Cu", "Cu", "Cu", "Cu", "Cu", "Cu", "Cu", "Cu", "Cu", "Cu", "Cu", "Cu", "Cu", "Cu", "Cu", "Cu", "Cu", "Cu", "Cu", "Cu", "Cu", "Cu", "Cu", "Cu", "Cu", "Cu", "Cu", "Cu", "Cu", "Cu", "Cu", "Cu", "Cu", "Cu", "Cu", "Cu", "Cu", "Cu", "Cu", "Cu", "Cu", "Cu", "Cu", "Cu", "Cu", "Cu", "Cu", "Cu", "Cu", "Cu", "Cu", "Cu", "Cu"], "positions_angstrom": [[-2.005, 1.979, 15.422], [-1.962, 5.94, 15.426], [-1.989, 9.9, 15.433], [-5.946, 5.938, 15.427], [1.989, 5.937, 15.431], [-3.975, 3.935, 15.296], [-3.975, 7.972, 15.292], [3.978, 7.877, 15.289], [0.011, 3.985, 15.296], [0.004, 7.924, 15.296], [-3.962, 3.962, 13.399], [-3.961, 7.922, 13.396], [3.961, 7.921, 13.395], [0.0, 3.96, 13.4], [0.0, 7.921, 13.396], [-1.981, 3.961, 13.36], [-1.981, 7.92, 13.355], [-5.942, 3.965, 13.337], [1.98, 3.958, 13.34], [1.981, 7.923, 13.352], [-0.0, 9.901, 13.339], [-3.96, 5.943, 13.375], [-3.961, 9.902, 13.314], [-0.002, 1.979, 13.373], [-0.0, 5.942, 13.342], [-1.981, 1.981, 11.404], [-1.98, 5.941, 11.404], [-1.98, 9.903, 11.407], [-5.942, 5.942, 11.404], [1.98, 5.941, 11.407], [-3.956, 3.969, 11.388], [-3.958, 7.908, 11.387], [-0.004, 0.013, 11.386], [-0.005, 3.953, 11.389], [-0.001, 7.921, 11.387], [-3.961, 3.961, 9.437], [-3.961, 7.922, 9.437], [0.0, 0.0, 9.437], [0.0, 3.961, 9.437], [0.0, 7.922, 9.437], [-1.98, 3.961, 9.437], [-1.98, 7.922, 9.437], [-5.941, 3.961, 9.437], [1.98, 3.961, 9.437], [1.98, 7.922, 9.437], [-3.961, 1.98, 9.437], [-3.961, 5.941, 9.437], [-3.961, 9.902, 9.437], [0.0, 1.98, 9.437], [0.0, 5.941, 9.437], [-1.98, 1.98, 7.331], [-1.98, 5.941, 7.331], [-1.98, 9.902, 7.331], [-5.941, 5.941, 7.331], [1.981, 5.941, 7.331], [-3.96, 3.96, 7.475], [-3.96, 7.921, 7.475], [-3.96, 11.882, 7.475], [0.001, 3.96, 7.475], [0.001, 7.921, 7.475], [-3.96, 3.961, 5.55], [-3.96, 7.922, 5.55], [-7.921, 3.961, 5.55], [0.0, 3.961, 5.55], [0.0, 7.922, 5.55], [-1.98, 3.96, 5.5], [-1.98, 7.921, 5.5], [-5.941, 3.96, 5.5], [-5.941, 7.921, 5.5], [1.981, 7.921, 5.5], [0.0, 9.902, 5.501], [-3.961, 5.941, 5.501], [-3.961, 9.902, 5.501], [0.0, 1.98, 5.501], [0.0, 5.941, 5.501], [-0.409, 5.488, 18.414], [-0.943, 3.105, 18.4], [2.492, 8.655, 18.42], [1.966, 6.279, 18.478], [-2.256, 7.07, 18.436], [-2.781, 4.696, 18.411], [-3.319, 2.317, 18.427], [0.118, 7.862, 18.308], [-4.105, 8.656, 18.351], [-4.635, 6.274, 18.425], [-5.169, 3.9, 18.384], [-1.73, 9.448, 18.473], [1.445, 3.902, 18.398], [-7.012, 5.492, 18.438], [-3.581, 11.03, 18.371], [0.564, 6.506, 20.508], [0.044, 4.125, 20.499], [-0.486, 1.751, 20.512], [2.955, 7.301, 20.515], [-1.269, 8.086, 20.507], [-1.805, 5.708, 20.517], [-2.333, 3.334, 20.508], [1.091, 8.87, 20.495], [-3.136, 9.668, 20.504], [-3.655, 7.298, 20.504], [-4.183, 4.916, 20.502], [-0.746, 10.471, 20.519], [-5.498, 8.873, 20.509], [-6.03, 6.504, 20.517], [-6.56, 4.12, 20.498], [1.555, 7.51, 22.592], [1.027, 5.133, 22.592], [0.499, 2.756, 22.592], [-0.029, 0.38, 22.592], [-0.293, 9.094, 22.592], [-0.821, 6.717, 22.592], [-1.35, 4.341, 22.592], [-1.878, 1.964, 22.592], [-2.142, 10.678, 22.592], [-2.67, 8.302, 22.592], [-3.198, 5.925, 22.592], [-3.726, 3.549, 22.592], [-4.518, 9.886, 22.592], [-5.046, 7.51, 22.592], [-5.574, 5.133, 22.592], [-0.381, 5.397, 24.648], [-0.909, 3.02, 24.648], [2.523, 8.566, 24.648], [1.995, 6.189, 24.648], [-2.23, 6.982, 24.648], [-2.758, 4.605, 24.648], [-3.286, 2.228, 24.648], [0.147, 7.774, 24.648], [-4.078, 8.566, 24.648], [-4.606, 6.189, 24.648], [-5.134, 3.813, 24.648], [-1.702, 9.358, 24.648], [1.467, 3.813, 24.648], [-6.983, 5.397, 24.648], [-3.55, 10.942, 24.648]]}, "run_times": ["search of a film's placings with PET-MAD (135 atoms): 244 s on 16 vCPUs (AMD EPYC).", "r²SCAN+rVV10 relaxation of a slab, 5 runs (60 to 135 atoms): 53 to 420 s each on 16 vCPUs (AMD EPYC, Intel Xeon).", "r²SCAN+rVV10 relaxation of a joined cell (135 atoms): 1,065 s on 16 vCPUs (AMD EPYC).", "r²SCAN+rVV10 relaxation of a bare slab, 2 runs (75 atoms): 246 to 392 s each on 16 vCPUs (AMD EPYC, Intel Xeon).", "r²SCAN+rVV10 relaxation of a bare film in the DFT code, 2 runs (60 atoms): 91 to 161 s each on 16 vCPUs (AMD EPYC)."]}